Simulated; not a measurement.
{"formula": "RbY5Se8", "space_group": "C2/m", "property": "spin–orbit splittings at the band edges", "method": {"name": "r²SCAN with spin–orbit coupling", "program": "dft", "known_error": "In our tests on 11 semiconductors with no atom heavier than tellurium, r²SCAN's split-off energies were typically 5% under the measured ones (in Carrier and Wei, arXiv:cond-mat/0403409), while its gaps are usually too narrow, and its spin splittings have had only one test against measurement (Sakano et al., arXiv:1205.3005)."}, "notes": ["The bands, and so the gap, were made self-consistent with spin–orbit coupling, with no atom moved.", "The crystal has an inversion, which with time reversal keeps every level twofold, so no band's spins are split.", "Coordinates of k are in the reciprocal axes of the conventional cell.", "The remaining notes are on the crystal's structure and ground state.", "The gap in r²SCAN+rVV10 is typically 20 to 30% too narrow, by our tests."], "values": {"r²SCAN_gap_without_the_coupling_eV": 2.08, "r²SCAN_gap_with_the_coupling_eV": 1.97, "valence_top_at": "Γ", "conduction_bottom_at": "zone-boundary point k = (1, 0, 0)", "valence_split_off_energy_eV": 0.37, "valence_spin_splitting_meV": 0, "valence_spin_splitting_coefficient_α_eV_Å": 0, "conduction_spin_splitting_meV": 0, "conduction_spin_splitting_coefficient_α_eV_Å": 0}, "structure": {"cell": {"a": 21.11, "b": 4.123, "c": 9.898, "beta": 103.95}, "sites": [["Rb", "2a", 0, 0, 0], ["Y", "2d", 0, 0.5, 0.5], ["Y", "4i", 0.1549, 0, 0.4481], ["Y", "4i", 0.2021, 0, 0.8424], ["Se", "4i", 0.0776, 0, 0.6504], ["Se", "4i", 0.2717, 0, 0.3545], ["Se", "4i", 0.3321, 0, -0.0002], ["Se", "4i", 0.4202, 0, 0.6981]], "relaxed_in": "r²SCAN+rVV10", "starting_structure": "a calculated one from the Alexandria database"}, "ground_state": {"method": "r²SCAN+rVV10", "program": "dft", "energy_above_hull_meV_per_atom": 19, "magnetic_order": "none"}, "notes_on_the_results": {"notes": ["Without the coupling, the valence edge at Γ has three levels within 157 meV. With it, the second pair of levels there lies 89 meV lower than the first, and the third 439 meV lower. That fits one threefold level which the crystal field has split, with a split-off energy of 374 meV, though the levels' orbitals weren't examined.", "Without the coupling, the conduction edge isn't a threefold level that lies clear of the other bands, so it gets no split-off energy."]}, "run_times": {"this_property": ["r²SCAN single point (14 atoms, 24 k-points): 18 s on 4 vCPUs (Intel Xeon).", "r²SCAN single point (14 atoms, 108 k-points): 11 s on 16 vCPUs (Intel Xeon).", "r²SCAN single point with band energies (14 atoms, 24 k-points, bands at 61 k-points): 12 s on 16 vCPUs (Intel Xeon).", "r²SCAN single point with band energies (14 atoms, 24 k-points, bands at 21 k-points): 26 s on 4 vCPUs (Intel Xeon).", "r²SCAN+SOC single point with band energies (14 atoms, 24 k-points, with a search for the band edges over many further k-points): 26 s on 16 vCPUs (Intel Xeon).", "Together these used 16 vCPU-minutes."]}}